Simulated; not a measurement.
{"formula": "CuRuO3", "space_group": "Im-3", "property": "plasma frequency and Fermi velocity", "method": {"name": "r²SCAN+U (U = 3 eV on Cu)", "program": "The DFT code and BoltzTraP2 26.3.1", "known_error": "In our tests on 28 metals, its plasma frequencies missed the measured ones by 13% in the median and were mostly too high, most of all in the magnets Fe and FeSn, at 1.7 and 2.6 times the measured."}, "notes": ["BoltzTraP2 interpolated the bands from 1087 irreducible k-points. The sums over the Fermi surface are at 300 K, without spin–orbit coupling. The plasma frequency is Drude's, unscreened. All electrons are taken to have one mean free path λ, which isn't calculated. Correlations that make electrons heavier are left out.", "These figures depend on the U, and this method can leave a real Mott insulator metallic.", "These are the figures of the magnetic order that is given, and can change much with that order.", "The remaining notes are on the crystal's structure and ground state.", "r²SCAN+U can choose the wrong magnetic order, or give one to a crystal that really has none."], "caution": "The crystal's structure or ground state is in some doubt; see the notes after the results.", "structure": {"cell": {"a": 7.389}, "sites": [["Cu", "2a", 0, 0, 0], ["Cu", "6b", 0, 0.5, 0.5], ["Ru", "8c", 0.25, 0.25, 0.25], ["O", "24g", 0, 0.1769, 0.3094]], "relaxed_in": "r²SCAN+U (U = 3 eV on Cu)", "starting_structure": "a calculated one from the Open Quantum Materials Database"}, "values": {"plasma_frequency_eV": 2.68, "rms_fermi_velocity_1e5_m_per_s": 3.36, "resistivity_times_mean_free_path_1e-16_ohm_m2": 24.0, "spin_polarisation_of_current_percent": -100}, "ground_state": {"method": "r²SCAN+U", "program": "dft", "energy_above_hull_meV_per_atom": 89, "magnetic_order": "ferrimagnetic"}, "notes_on_the_results": {"notes": ["The mean plasma frequency is 0.00 eV for the majority spin and 2.68 eV for the minority spin, which add in squares. In these sums the two spins have 0.00 and 0.24 states per eV and atom. With one relaxation time, the current's spin polarisation is 100%, in favour of the minority spin.", "The remaining notes are on the crystal's structure and ground state.", "The crystal comes out as a metal with its U, which suits insulators: a U favours moments, and an order of charges or orbitals that would open a gap can be missed.", "The ground state leaves out spin–orbit coupling, which is strong on Ru, and can change or remove the moments, and with them the order and any gap."]}, "run_times": {"this_property": ["r²SCAN+U single point with band energies, 11 runs (20 atoms, 8×8×8 k-mesh, spin-polarised): from 17 s (bands at 35 k-points) to 60 s (bands at 320 k-points) on 16 vCPUs (AMD EPYC), summing to 7.9 min.", "BoltzTraP2, band interpolation and Boltzmann transport, 5 runs (20 atoms, 13 bands): from 5 s (35 irreducible k-points) to 21 s (1,087 irreducible k-points) on 4 vCPUs (AMD EPYC), summing to 48 s.", "Together these used 2.2 vCPU-hours."]}}